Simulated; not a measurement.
{"formula": "Ca2SiO3Cl2", "space_group": "I4/m", "property": "electric field gradients and quadrupole couplings", "method": {"name": "r²SCAN", "program": "dft", "known_error": "In our tests on 74 crystals, 83 quadrupole couplings of various elements lay typically 10% from the measured ones, and within 25% four times in five, though small ones can be far off."}, "notes": ["The gradients are for atoms at rest. Vzz is the tensor's principal value of largest size. A coupling is the size of eQVzz/h, for the isotope's tabulated quadrupole moment Q (Stone, IAEA, INDC(NDS)-0833, 2021). A site's number counts its element's sites in the structure's order.", "The remaining notes are on the crystal's structure and ground state.", "A measured crystal that otherwise matches it is reported with a distortion to a lower symmetry, which the calculated one lacks.", "The gap in r²SCAN is typically 20 to 30% too narrow, by our tests."], "structure": {"cell": {"a": 10.701, "c": 9.355}, "sites": [["Ca", "16i", 0.0805, 0.2522, 0.2349], ["Si", "8h", 0.312, 0.3969, 0], ["O", "8h", 0.3274, 0.5502, 0], ["O", "16i", 0.1369, 0.7501, 0.3491], ["Cl", "4d", 0, 0.5, 0.25], ["Cl", "4e", 0, 0, 0.2126], ["Cl", "8h", 0.0803, 0.7423, 0]], "relaxed_in": "r²SCAN", "starting_structure": "a measured one from the Crystallography Open Database"}, "values": {"sites": {"Ca": {"Vzz_1e21_V_per_m2": 3.82, "asymmetry": 0.57, "isotope": "43Ca", "quadrupole_coupling_size_MHz": 3.77, "highest_NQR_line_MHz": 0.78}, "Si": {"Vzz_1e21_V_per_m2": -5.06, "asymmetry": 0.3}, "O1": {"Vzz_1e21_V_per_m2": 8.34, "asymmetry": 0.05, "isotope": "17O", "quadrupole_coupling_size_MHz": 5.16, "highest_NQR_line_MHz": 1.55}, "O2": {"Vzz_1e21_V_per_m2": 4.25, "asymmetry": 0.12, "isotope": "17O", "quadrupole_coupling_size_MHz": 2.63, "highest_NQR_line_MHz": 0.786}, "Cl1": {"Vzz_1e21_V_per_m2": -4.66, "asymmetry": 0.0, "Vzz_axis": "along c", "isotope": "35Cl", "quadrupole_coupling_size_MHz": 9.2, "highest_NQR_line_MHz": 4.6}, "Cl2": {"Vzz_1e21_V_per_m2": -5.78, "asymmetry": 0.0, "Vzz_axis": "along c", "isotope": "35Cl", "quadrupole_coupling_size_MHz": 11.4, "highest_NQR_line_MHz": 5.71}, "Cl3": {"Vzz_1e21_V_per_m2": -3.99, "asymmetry": 0.03, "Vzz_axis": "at right angles to c", "isotope": "35Cl", "quadrupole_coupling_size_MHz": 7.88, "highest_NQR_line_MHz": 3.94}}}, "ground_state": {"method": "r²SCAN", "program": "dft", "energy_above_hull_meV_per_atom": 0, "magnetic_order": "none"}, "notes_on_the_results": {"notes": ["By Löwdin's projections, Cl1's p orbital along the axis of Vzz holds 1.90 electrons, and the two across it 1.81 each on average; Cl2's p orbital along the axis of Vzz holds 1.91 electrons, and the two across it 1.82 each on average; Cl3's p orbital along the axis of Vzz holds 1.90 electrons, and the two across it 1.83 each on average. These counts move charge from anions to cations, so they compare only between sites with like neighbours, and to about 0.03 electron. In our tests an imbalance of under 0.2 electron followed the gradient poorly.", "The remaining notes are on the crystal's structure and ground state.", "The crystal's relaxation began in space group I4 with 32 atoms in the primitive cell, and ended within 0.03 Å of the higher symmetry of space group I4/m."]}, "run_times": {"this_property": ["r²SCAN single point with electric field gradients (32 atoms, 72 k-points): 12 s on 16 vCPUs (AMD EPYC).", "r²SCAN single point (32 atoms, 72 k-points): 19 s on 16 vCPUs (AMD EPYC).", "Together these used 8.3 vCPU-minutes."]}}